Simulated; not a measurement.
{"formula": "LiMnSnS4", "space_group": "Imma", "property": "refractive index and optical absorption", "method": {"name": "r²SCAN by independent particles, moved to HSE06's gap, without excitons, local fields, phonons or spin–orbit coupling", "program": "dft", "known_error": "We have no test on magnets, and in our tests on 54 other crystals with direct gaps over 1.2 eV, it missed the refractive index measured below the gap by 3% on average."}, "notes": ["HSE06 can hold up moments and open a false gap in a compound that is really a metal, as many with one d electron or a mixed valence are.", "The onsets share the error of HSE06's gap. In our tests on 44 magnetic insulators of 3d metals, HSE06 missed the measured gap, mostly an edge of absorption, by 0.7 eV on average, and was usually too wide.", "Coordinates of k are in the reciprocal axes of the conventional cell.", "The remaining notes are on the crystal's structure and ground state.", "r²SCAN can choose the wrong magnetic order, or give one to a crystal that really has none."], "caution": "Some of these results are doubtful; see the notes after them.", "values": {"refractive_index_at_long_wavelengths": 2.87, "electronic_permittivity": 8.25, "refractive_index_at_589_nm": 2.5, "refractive_index_at_589_nm_by_polarisation": {"along a": 2.67, "along b": 2.57, "along c": 2.24}, "birefringence_at_long_wavelengths": 0.152, "birefringence_at_589_nm": 0.433, "abbe_number": null, "onset_of_direct_absorption_at_1_per_μm_eV": 1.14, "onset_above_band_gap_eV": 0.14, "onset_of_direct_absorption_at_10_per_μm_eV": 1.4, "direct_absorption_at_589_nm_per_μm": 2.7, "efficiency_of_an_ideal_solar_cell_0.5_μm_thick_by_direct_absorption_percent": 27.5}, "structure": {"cell": {"a": 7.074, "b": 7.334, "c": 10.892}, "sites": [["Li", "4e", 0, 0.25, 0.6418], ["Mn", "4c", 0.25, 0.25, 0.25], ["Sn", "4a", 0, 0, 0], ["S", "8h", 0, 0.0303, 0.2391], ["S", "8i", 0.2529, 0.25, 0.4954]], "relaxed_in": "r²SCAN", "starting_structure": "a calculated one from the Alexandria database"}, "ground_state": {"method": "r²SCAN", "program": "dft", "energy_above_hull_meV_per_atom": 4, "magnetic_order": "antiferromagnetic"}, "notes_on_the_results": {"notes": ["Every transition is moved up by 0.73 eV, which makes the least direct gap 1.14 eV, as in HSE06. The band gap in HSE06 is 1.00 eV, and without phonons nothing is absorbed between the two.", "The transition across r²SCAN's least direct gap, at a point near k = (0.5, 0.43, 0.5), is weak: its Kane energy 2|p|²/m is 0.27 eV, as a mean over polarisations (0.04 along a, 0.00 along b and 0.75 along c). No transition at that point up to 3.0 eV higher has a mean Kane energy of 1 eV.", "Some polarisation reaches 1 per μm at 1.14 eV, and at 1.30 eV all of them do, a spread of 0.16 eV. By axis, it is first reached at 1.17 eV along a, 1.30 eV along b and 1.14 eV along c.", "Up to 8 eV, the mean ε₂, smoothed by 0.1 eV, has peaks of 5.4 at 1.6 eV, 5.0 at 3.0 eV, 7.5 at 4.9 eV and 8.9 at 7.0 eV.", "Light of 589 nm lies above the direct gap, so the index there is the real part of a complex one, which we haven't tested and which can change fast with the wavelength. The mean index rises by 0.7543 from 656 to 486 nm, for an Abbe number of 2.0, which doesn't count, since the crystal absorbs at or near those wavelengths.", "Sunlight (AM1.5G) offers 48.3 mA/cm² above the band gap of 1.00 eV, of which a film 500 nm thick on a mirror, with no reflection at its front, absorbs 42.4 by direct transitions. With only the radiative loss of a perfect absorber with that gap, a film's efficiency would be 27.5%. That is as uncertain as the absorption near the edge.", "The shift exceeds the gap that it corrects, so the strength of the absorption near the edge is uncertain. Where that absorption is strong, the index is uncertain too, even at long wavelengths. In a magnet one shift for all transitions is crude, and those within an ion's own shell, which colour many such crystals, are missing.", "The remaining notes are on the crystal's structure and ground state.", "Calculated moments can open a gap as narrow as this crystal's in one that is really a metal, as r²SCAN's do in TaSe₂, though a real gap may also be wider."]}, "run_times": {"this_property": ["HSE06 single point with band energies, 2 runs (14 atoms, 3×3×3 k-mesh, spin-polarised): 32 s (bands at 6 k-points) and 51 s (bands at 7 k-points) on 16 vCPUs (Intel Xeon).", "PBEsol+U single point, 2 runs (14 atoms, 2×2×2 k-mesh, spin-polarised): 5 to 9 s each on 4 vCPUs.", "PBEsol+U search for the lowest filling of the orbitals (14 atoms, 2×2×2 k-mesh, spin-polarised, light settings): 4 s on 4 vCPUs (AMD EPYC).", "r²SCAN single point with independent-particle optics (14 atoms, 144 k-points, 36-point k-mesh for the optics, 121 bands, k·p interpolation between the k-points, spin-polarised): 36 s on 16 vCPUs (Intel Xeon).", "r²SCAN single point with independent-particle optics (14 atoms, 144 k-points, 1 k-point for the optics, 28 empty bands, spin-polarised): 38 s on 16 vCPUs (Intel Xeon).", "Together these used 43 vCPU-minutes."]}}